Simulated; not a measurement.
{"material": "amorphous Zr₀.₇Y₀.₃O₁.₈₅ on Si", "family": "amorphous insulators on silicon, germanium and other cubic channels", "design": {"channel": "Si", "host": "Zr", "guest": "Y", "share": 0.3, "nitrogen": 0}, "what": "one cell of amorphous Zr₀.₇Y₀.₃O₁.₈₅", "formula": "Y10Zr24O63", "method": "Quenched from the melt with the learned potential PET-MAD, which also gave the vibrations, and relaxed with its cell in r²SCAN (our DFT code). The gap with vibrations is from one snapshot, so its difference from the gap at rest is noisy. A gap is at Γ. It passes over one filled level for every 20 anions, and up to as many empty ones that are spread over fewer than ten atoms. The optical permittivity is from r²SCAN in VASP.", "check_against_measurements": {"summary": "This method failed its check, against internal photoemission from one group on 12 channels and photoemission from seven groups on silicon. Between channels, a change in the insulator's conduction edge over the channel's valence edge was 0.68 eV off (root mean square), where 0.5 was allowed and predicting no change gives 0.70. A change of insulator was 0.69 eV off for electrons, against 0.64, and 0.87 for holes, against 0.92. Without silica, both were about twice as far off as predicting no change. Against internal photoemission, the conduction edges of insulators other than silica lay 0.5 eV too low on silicon, on average, and 0.5 eV too high on germanium. Barriers for holes were 0.7 eV too high on average, and Al₂O₃'s and HfO₂'s on silicon 0.9 to 2.3 eV too high. Nine of the alloy channels weren't compared, SiGe among them. The channel's gap, which the barrier for electrons subtracts, is unchecked, as are the density, the permittivity and the bonds.", "properties": {}}, "caveats": ["By our own rule, a cell is partly crystallised if its cations' strongest Bragg peak is over half a perfect crystal's. Glassy ones have 0.15 to 0.4 of it, and some lie between.", "The hybrid's gaps of these glasses can miss those of real films by about 2 eV either way. Silica's is 9.9 eV against a measured 8.9 (Afanas'ev and Stesmans, 2000)."], "quench_ps": 13.8, "partly_crystallised": true, "density_g_cm3": 5.044, "optical_permittivity_zz": 4.091, "gap_ev": {"r2scan": 4.455, "hse06": 5.519, "dielectric_dependent_pbe0": 6.234, "dielectric_dependent_pbe0_with_vibrations": 6.207}, "cations": {"Y": {"anions_around": 6.7, "median_bond_angstrom": 2.296}, "Zr": {"anions_around": 6.333, "median_bond_angstrom": 2.116}}, "largest_force_left_ev_angstrom": 0.038, "structure_from_learned_potential": {"lattice_angstrom": [[11.09, 0.0, 0.0], [0.0, 11.09, 0.0], [0.0, 0.0, 11.09]], "sites_fractional": [["O", 0.3092, 0.2063, 0.9284], ["Y", 0.0421, 0.3597, 0.8284], ["O", 0.7402, 0.2289, 0.9987], ["O", 0.2124, 0.6808, 0.9361], ["Zr", 0.2778, 0.5624, 0.6274], ["O", 0.933, 0.5693, 0.7865], ["O", 0.399, 0.5837, 0.0273], ["Zr", 0.1708, 0.9086, 0.1627], ["O", 0.0989, 0.7694, 0.2634], ["O", 0.77, 0.1016, 0.1981], ["O", 0.9007, 0.0333, 0.9601], ["O", 0.8516, 0.7599, 0.9318], ["O", 0.1234, 0.6467, 0.6962], ["O", 0.6887, 0.0257, 0.8055], ["Y", 0.7175, 0.0629, 0.4017], ["Zr", 0.8861, 0.2331, 0.1405], ["O", 0.4774, 0.975, 0.7467], ["O", 0.1969, 0.0265, 0.0078], ["Zr", 0.0481, 0.1003, 0.3685], ["O", 0.8393, 0.384, 0.2196], ["O", 0.8375, 0.3324, 0.8049], ["O", 0.6787, 0.4947, 0.7565], ["Zr", 0.6046, 0.1367, 0.1255], ["Zr", 0.037, 0.703, 0.8777], ["Zr", 0.3909, 0.6923, 0.8794], ["O", 0.5157, 0.3772, 0.9768], ["O", 0.103, 0.5004, 0.4946], ["O", 0.557, 0.0467, 0.2732], ["O", 0.0598, 0.5064, 0.2405], ["O", 0.7932, 0.6833, 0.6354], ["O", 0.3662, 0.4294, 0.5261], ["O", 0.3363, 0.8676, 0.2301], ["Zr", 0.0649, 0.9969, 0.8738], ["Y", 0.3813, 0.0344, 0.3504], ["O", 0.547, 0.2924, 0.2079], ["O", 0.9812, 0.9673, 0.2268], ["Zr", 0.1467, 0.6197, 0.3573], ["O", 0.893, 0.4202, 0.5697], ["O", 0.8861, 0.1783, 0.3942], ["Zr", 0.6818, 0.3843, 0.9102], ["Zr", 0.9371, 0.8213, 0.3634], ["O", 0.594, 0.2841, 0.7677], ["O", 0.02, 0.5786, 0.0178], ["O", 0.7696, 0.1654, 0.6515], ["O", 0.0088, 0.1514, 0.785], ["Zr", 0.8656, 0.8895, 0.0768], ["Zr", 0.5893, 0.9155, 0.9121], ["O", 0.7743, 0.8679, 0.4223], ["O", 0.4039, 0.8665, 0.9404], ["O", 0.1947, 0.4111, 0.9489], ["Zr", 0.2772, 0.2711, 0.5578], ["Y", 0.5181, 0.3698, 0.4059], ["Zr", 0.1945, 0.5418, 0.0723], ["O", 0.6218, 0.2479, 0.5159], ["O", 0.6551, 0.4904, 0.506], ["Zr", 0.3449, 0.0414, 0.8741], ["O", 0.8649, 0.6218, 0.3991], ["Y", 0.419, 0.7064, 0.3159], ["Zr", 0.7513, 0.646, 0.8258], ["O", 0.5256, 0.5407, 0.2788], ["Y", 0.9767, 0.3709, 0.3859], ["O", 0.2926, 0.6665, 0.4682], ["Zr", 0.7307, 0.3581, 0.6298], ["Y", 0.8777, 0.5675, 0.1498], ["O", 0.5603, 0.0065, 0.5265], ["Zr", 0.458, 0.446, 0.1361], ["Y", 0.1873, 0.2337, 0.0849], ["O", 0.3187, 0.9269, 0.5075], ["Y", 0.1544, 0.8523, 0.6121], ["Zr", 0.4554, 0.8632, 0.5963], ["Zr", 0.5788, 0.1235, 0.6707], ["O", 0.0027, 0.2666, 0.0016], ["O", 0.3785, 0.2172, 0.4192], ["O", 0.3403, 0.755, 0.6961], ["O", 0.295, 0.3826, 0.159], ["Zr", 0.7078, 0.662, 0.4806], ["O", 0.0501, 0.8504, 0.014], ["O", 0.2788, 0.6063, 0.2307], ["Zr", 0.9668, 0.5907, 0.598], ["O", 0.0413, 0.7285, 0.4924], ["O", 0.5083, 0.0736, 0.9827], ["O", 0.2049, 0.0672, 0.2548], ["O", 0.3919, 0.5417, 0.7676], ["Y", 0.3835, 0.3494, 0.8238], ["O", 0.5876, 0.7379, 0.8431], ["O", 0.0447, 0.2403, 0.2326], ["O", 0.0377, 0.9531, 0.4699], ["O", 0.5414, 0.748, 0.4785], ["O", 0.1191, 0.2317, 0.4753], ["O", 0.0225, 0.8552, 0.7676], ["O", 0.8555, 0.7567, 0.1999], ["Zr", 0.8293, 0.1495, 0.8287], ["O", 0.3876, 0.1922, 0.6865], ["O", 0.208, 0.3856, 0.6992], ["O", 0.2139, 0.9925, 0.7599], ["O", 0.7459, 0.5373, 0.9861], ["O", 0.686, 0.9176, 0.0586]]}, "structure_after_r2scan": {"lattice_angstrom": [[11.072, 0.115, -0.065], [0.115, 11.396, -0.286], [-0.065, -0.286, 10.671]], "sites_fractional": [["O", 0.3014, 0.2164, 0.9588], ["Y", 0.0297, 0.408, 0.8567], ["O", 0.7434, 0.244, 0.9946], ["O", 0.2153, 0.7078, 0.933], ["Zr", 0.2654, 0.542, 0.635], ["O", 0.9209, 0.5757, 0.7714], ["O", 0.4047, 0.601, 0.0293], ["Zr", 0.1793, 0.9051, 0.1521], ["O", 0.1296, 0.7367, 0.2261], ["O", 0.7484, 0.1183, 0.1886], ["O", 0.9068, 0.0506, 0.9788], ["O", 0.8485, 0.7701, 0.9057], ["O", 0.1153, 0.6419, 0.6908], ["O", 0.692, 0.0364, 0.8092], ["Y", 0.7136, 0.0838, 0.3989], ["Zr", 0.8949, 0.2139, 0.1288], ["O", 0.4781, 0.9839, 0.7512], ["O", 0.2018, 0.0165, 0.0051], ["Zr", 0.0521, 0.0898, 0.3754], ["O", 0.8571, 0.3723, 0.2062], ["O", 0.8382, 0.3388, 0.8007], ["O", 0.6663, 0.4956, 0.7541], ["Zr", 0.5978, 0.1964, 0.1244], ["Zr", 0.0305, 0.7129, 0.8622], ["Zr", 0.3967, 0.7091, 0.8784], ["O", 0.5226, 0.3791, 0.0001], ["O", 0.0887, 0.4896, 0.4865], ["O", 0.5315, 0.1278, 0.2821], ["O", 0.0827, 0.4885, 0.2179], ["O", 0.7728, 0.6629, 0.6087], ["O", 0.3368, 0.3969, 0.5363], ["O", 0.3481, 0.8604, 0.2165], ["Zr", 0.0675, 0.9953, 0.8648], ["Y", 0.3925, 0.0169, 0.354], ["O", 0.5889, 0.3517, 0.2293], ["O", 0.989, 0.9563, 0.223], ["Zr", 0.1465, 0.6008, 0.3546], ["O", 0.8674, 0.4216, 0.5546], ["O", 0.8865, 0.1739, 0.3845], ["Zr", 0.6852, 0.3971, 0.9124], ["Zr", 0.9393, 0.8282, 0.3532], ["O", 0.5931, 0.2895, 0.7712], ["O", 0.0271, 0.5778, 0.9935], ["O", 0.7644, 0.1654, 0.6426], ["O", 0.9998, 0.1278, 0.7693], ["Zr", 0.8665, 0.8874, 0.068], ["Zr", 0.5903, 0.9308, 0.9173], ["O", 0.7961, 0.9092, 0.4035], ["O", 0.4121, 0.8797, 0.9449], ["O", 0.2215, 0.4347, 0.9853], ["Zr", 0.2519, 0.2524, 0.593], ["Y", 0.4729, 0.3131, 0.3972], ["Zr", 0.2061, 0.5914, 0.073], ["O", 0.6016, 0.2299, 0.52], ["O", 0.6166, 0.453, 0.4958], ["Zr", 0.343, 0.0572, 0.882], ["O", 0.8489, 0.5874, 0.3714], ["Y", 0.408, 0.7217, 0.3386], ["Zr", 0.7423, 0.6502, 0.8025], ["O", 0.5578, 0.5933, 0.2806], ["Y", 0.9685, 0.356, 0.3837], ["O", 0.281, 0.6456, 0.4803], ["Zr", 0.7138, 0.3502, 0.6244], ["Y", 0.8865, 0.557, 0.1492], ["O", 0.5583, 0.997, 0.5232], ["Zr", 0.4656, 0.4751, 0.1615], ["Y", 0.1932, 0.287, 0.1131], ["O", 0.3468, 0.8772, 0.4871], ["Y", 0.1714, 0.8337, 0.6027], ["Zr", 0.4797, 0.852, 0.611], ["Zr", 0.5728, 0.1233, 0.6765], ["O", 0.0078, 0.2844, 0.9977], ["O", 0.3491, 0.1746, 0.4593], ["O", 0.3455, 0.7605, 0.7007], ["O", 0.3538, 0.3512, 0.2209], ["Zr", 0.6761, 0.5994, 0.4381], ["O", 0.0451, 0.854, 0.0001], ["O", 0.3066, 0.5779, 0.2412], ["Zr", 0.9455, 0.5869, 0.5787], ["O", 0.0311, 0.7141, 0.4718], ["O", 0.5125, 0.0901, 0.9893], ["O", 0.2085, 0.044, 0.2737], ["O", 0.3832, 0.5415, 0.7748], ["Y", 0.3773, 0.358, 0.8535], ["O", 0.5841, 0.7582, 0.8129], ["O", 0.0531, 0.2196, 0.2329], ["O", 0.0636, 0.939, 0.4637], ["O", 0.5546, 0.7317, 0.4901], ["O", 0.1, 0.2249, 0.4949], ["O", 0.0291, 0.8544, 0.7496], ["O", 0.8741, 0.7519, 0.1856], ["Zr", 0.8334, 0.1573, 0.823], ["O", 0.3792, 0.1911, 0.725], ["O", 0.1908, 0.3875, 0.7267], ["O", 0.2184, 0.9959, 0.752], ["O", 0.7531, 0.5487, 0.9827], ["O", 0.6875, 0.8978, 0.063]]}, "run_times": ["r²SCAN and HSE06 on the channel's crystal in our DFT code (8 atoms): 26 s on 16 vCPUs (Intel Xeon).", "melt, quench and vibrations of the glass with PET-MAD, 6 runs (97 atoms): 1,928 to 1,986 s each on 4 vCPUs (AMD EPYC).", "r²SCAN relaxation of the glass in our DFT code, 6 runs (97 atoms): 87 to 364 s each on 16 vCPUs (AMD EPYC, Intel Xeon).", "levels of the glass in our DFT code, once with HSE06 and twice with dielectric-dependent PBE0, 6 runs (97 atoms): 186 to 723 s each on 16 vCPUs (AMD EPYC, Intel Xeon).", "melt and quench of the insulator on the channel with PET-MAD, 10 runs (218 atoms): 582 to 1,185 s each on 16 vCPUs (AMD EPYC, Intel Xeon).", "r²SCAN relaxation of the stack in our DFT code, 10 runs (218 atoms): 94 to 195 s each on 16 vCPUs (AMD EPYC, Intel Xeon)."]}